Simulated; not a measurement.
{"property": "adsorption energy", "adsorbate": "CF4", "adsorbate_name": "carbon tetrafluoride", "adsorbate_formula": "CF4", "surface": "bare Mo(110)", "series": ["Adsorption of the fluoromethanes on bare Mo(110), changing the number of F", "Adsorption of the fluorocarbons on bare Mo(110), changing the carbon frame", "Adsorption of CFx on bare Mo(110), changing the number of F", "Adsorption of compounds of C on bare Mo(110), changing the ligands", "Adsorption of the compounds MF4 on bare Mo(110), changing the central atom M", "Adsorption of CF4 on the close-packed faces of bare metals, changing the metal", "Adsorption of CF4 on the metals, nitrides and oxides that meet in selective deposition, changing the surface"], "definition": "The energy of the slab with one adsorbate, less those of the relaxed clean slab and the free adsorbate, so that a negative one means binding. It has no zero-point, thermal or spin–orbit term.", "method": "Plane-wave PAW DFT, with a dipole correction and Gaussian smearing of 0.2 eV, extrapolated to none. r²SCAN+rVV10 relaxed the slabs at a cutoff of 570 eV with a Γ-centred 3×3 mesh. rev-vdW-DF2 and vdW-DF2 each relaxed the lowest structure and its references again, with no search of its own (so a looser form may be lower in it) and with the slab scaled to its own lattice, at 510 eV (570 for vdW-DF2). The free adsorbate is in a box, at Γ with 0.01 eV of smearing. The DFT code's cutoffs are the middle of a smooth edge, and its single points have its search for lower electronic states. The slab's runs have no spin.", "slab": "The slab was cut from the bulk crystal, with 4 atomic layers. The lowest 2 are held at the bulk's places. Its cell has 64 Mo, and one adsorbate on one side, which is 0.89 per nm².", "search": "The learned potential PET-MAD with D3 and another learned potential proposed poses from 208 starts and 48 further moves. DFT took a few steps in 10 trials, and went on to relax 4. The search was for the whole molecule, and didn't look for its reactions, whose products may lie much lower. Starts were put in contact, so a barrier may lie between the gas and a structure here.", "known_errors": "Against 16 measured energies of NH₃ and small organic molecules on Cu, Ag, Au and Pt, r²SCAN+rVV10 failed our check. It missed them by 0.22 eV on average (31% of their mean), always binding too strongly, and changes between like cases by 0.22 eV (42%). The other methods' errors in the energies were 11% in rev-vdW-DF2, 34% in vdW-DF2 and 55% in RPBE (4 cases). None of those adsorbates had F. Against the RPA on its own structures, on Cu, Ru, Mo and TiN, r²SCAN+rVV10 bound molecules more strongly by 0.42 eV on average (44%, in 38 cases), and atoms and radicals by 0.45 eV (12%, in 17). rev-vdW-DF2 did so by 21% and 13%. In 70 random cases, two searches that were at least as thorough as this one differed by over 0.05 eV in five (by up to 1.2 eV, or about 50%), and in a sixth only one of them found a minimum with the molecule whole. So a lower structure is missed in a few per cent or more. In 25 cases, 1.3 to 2 times the area moved the energy by 0.02 eV on average (1%), and 0.19 at most. On ten metallic faces two more held layers moved CO's and O's energies by 0.06 eV on average (2%), and by 0.13 at most.", "adsorption_energy_eV": {"r²SCAN+rVV10": -0.21, "rev-vdW-DF2": -0.14, "vdW-DF2": -0.16}, "agreement": "The 3 functionals agree on the sign. They span 0.07 eV, or 33% of r²SCAN+rVV10's value.", "in_r²SCAN+rVV10": {"geometry": {"about": "A bond here is a distance within 0.4 Å of the sum of two covalent radii, or 0.3 Å with H.", "binding": "No atom of it is within bonding distance of the surface, and it has no ordinary hydrogen bond.", "pair_that_comes_nearest_to_a_bond_ang": {"adsorbate F to surface Mo": 3.35}, "height_of_its_lowest_F_over_the_outermost_Mo_ang": 3.34, "its_most_changed_bonds_free_and_adsorbed_ang": {"C–F": [[1.324, 1.321], [1.324, 1.327], [1.324, 1.326], [1.324, 1.325]]}, "largest_move_in_the_slab_but_for_H_ang": {"Mo": 0.0}, "shortest_distance_to_its_periodic_images_ang": 8.74}, "parts_of_the_energy_eV": {"straining_the_slab": 0.0, "straining_the_adsorbate": 0.0, "joining_the_two_in_those_shapes": -0.21}, "rVV10's_term_within_the_whole_eV": -0.17, "bader_charges_e": {"net_on_the_adsorbate's_atoms": -0.06}, "dipole_of_the_free_adsorbate_debye": 0.0, "work_function_clean_and_covered_eV": [4.74, 4.58], "d_band_centre_of_the_clean_site_from_the_fermi_level_eV": {"Mo": -0.22}, "vibrations": {"about": "Harmonic and unscaled. The slab is fixed. Modes against the surface are rough, and those under 100 cm⁻¹ aren't listed.", "free_per_cm": [1242, 1238, 1238, 901, 623, 623, 623, 429, 429], "adsorbed_per_cm": [1244, 1214, 1208, 896, 620, 620, 619, 428, 428], "change_of_zero_point_energy_on_adsorption_eV": 0.01}, "structure": {"about": "In Å, from the slab's nearest atom, with z along the outward normal.", "cell_ang": [[10.891, 0.0, 0.0], [-3.63, 10.268, 0.0], [0.0, 0.0, 24.0]], "adsorbate": ["C -1.22 0.87 3.84", "F -1.16 0.83 5.16", "F -0.22 0.15 3.34", "F -2.38 0.36 3.44", "F -1.11 2.12 3.43"], "nearest_atoms_of_the_slab": ["Mo 0.00 0.00 0.00", "Mo -0.91 2.57 0.00", "Mo -2.73 0.00 0.00", "Mo -3.64 2.57 0.00", "Mo 0.90 -2.57 0.00", "Mo 2.72 0.00 0.00", "Mo 1.81 2.57 0.00", "Mo -1.82 -2.57 0.00", "Mo -1.82 5.14 0.00", "Mo -5.45 0.00 0.00"]}}, "as_the_other_functionals_relaxed_it": {"rev-vdW-DF2": {"lattice_longer_by_percent": 0.1, "distance_from_its_F_to_Mo_ang": 3.62}, "vdW-DF2": {"lattice_longer_by_percent": 2.7, "distance_from_its_F_to_Mo_ang": 3.7}}, "orbital_levels_from_the_vacuum_eV": {"about": "An empty level within 1.2 eV of the vacuum is left out.", "r²SCAN+rVV10": {"free_adsorbate": {"highest_filled": -10.92}}}, "runs_below": "They are those on the slab with its adsorbate, and any that ran out of memory. The references' had like inputs, and are left out with their warnings. The first steps were stopped after six on purpose, which the DFT code can call a failure.", "run_times": ["relaxations with a learned potential, and not DFT (69 atoms): 21 s on one shared H100.", "search for poses with the learned potential PET-MAD-S 1.6.0 and D3 (69 atoms): 709 s on 16 vCPUs (AMD EPYC).", "r²SCAN+rVV10 first steps from several poses in the DFT code, 3 runs (69 atoms): 1,086 to 1,575 s each on 8 vCPUs (AMD EPYC, Intel Xeon).", "r²SCAN+rVV10 relaxation, 3 runs (69 atoms): 554 to 1,169 s each on 8 vCPUs (AMD EPYC).", "r²SCAN+rVV10 forces at displaced structures, for vibrations, in the DFT code (69 atoms): 4,646 s on 8 vCPUs (AMD EPYC).", "run in the DFT code that needed more memory: 510 s on 8 vCPUs (Intel Xeon).", "r²SCAN+rVV10 single point (69 atoms): 186 s on 16 vCPUs (AMD EPYC).", "rev-vdW-DF2 relaxation (69 atoms): 178 s on 8 vCPUs (AMD EPYC).", "rev-vdW-DF2 single point (69 atoms): 120 s on 8 vCPUs (AMD EPYC).", "vdW-DF2 relaxation (69 atoms): 487 s on 8 vCPUs (AMD EPYC).", "vdW-DF2 single point (69 atoms): 128 s on 8 vCPUs (AMD EPYC)."]}